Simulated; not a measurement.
{"material": "amorphous Sn₅₁Ga₄₉ oxide", "family": "amorphous oxide semiconductors", "design": {"base": "Sn", "second": "Ga", "second_percent": 49, "third": null, "third_percent": 0, "fourth": null, "fourth_percent": 0}, "nominal_atomic_percent": {"Ga": 17.79, "O": 63.7, "Sn": 18.51}, "method": "The learned potential PET-MAD-S 1.6 cooled 6 melts of about 101 atoms (starting temperature 3200 to 3600 K) at 70 to 230 K/ps, with its pressure corrected to DFT's, to 45% of their starting temperature, and then to 300 K in a few ps. r²SCAN+rVV10 then relaxed each glass's atoms and volume at 0 K. Springs kept the hot anions from pairing. So fast a quench leaves more disorder than a real glass has, and the composition may really crystallise or unmix. VASP then calculated the cells in r²SCAN+rVV10 at one k-point, without spin. A cell counts as relaxed if no force is over 0.15 eV/Å. A learned potential proposes how the ions follow a strain or a field, and directions in which it slides are pinned. That can leave one cell's modulus a fifth too high. The moduli are Voigt's averages, an upper bound. Neighbours are counted within 1.32 times the cation's usual distance to its three nearest anions, and their means are over the cations. The mean bond length averages each kind of bond's median. The formation energy is from the elements' crystals and molecules, whose runs had their own cutoff and k-meshes, with no correction. The electrons' responses are plain r²SCAN's. ε∞ is from our DFT code, by perturbation theory on a 3×3×3 mesh, with the cells as VASP had relaxed them. The ions' part of κ is VASP's, with Born charges from a finite field at one k-point. The spectrum is VASP's, of independent electrons on a 3×3×3 mesh, with the empty bands raised by HSE06's shift. Tauc's line is fitted where α is 30,000 to 200,000 per cm, and no gap is given where it ends well below the cells' lowest transitions. The index is at 633 nm, from our DFT code's ε∞, with that spectrum's dispersion.", "check_against_measurements": {"summary": "Against measurements on dense films and bulk glasses of oxides and oxynitrides, this method's mean error, and its root-mean-square error in a change, were: density 1% low and 5% (45 cases); Young's modulus 18% low and 21% (29 cases); index 1% high and 3% (34 cases); dielectric constant κ 3% low and 37% (76 cases); Tauc gap 13% low and 23% (31 cases, and 1 with no value). Over amorphous materials of all sorts, they were 1% high and 2% for 50 bond lengths, and 1% high and 13% for 53 coordination numbers. No formation energy or thermal conductivity was compared. Those cases had ε∞ from VASP's finite field at one k-point, so the index and κ with our DFT code's ε∞ haven't been compared with measurements.", "properties": {"density": {"bar": "met", "least_change_taken_as_resolved": "12%"}, "Young's modulus": {"bar": "missed, with an error in a change of 21% (23% among films), against a bar of 11% and 64% for predicting no change", "least_change_taken_as_resolved": "26%"}, "refractive index": {"bar": "missed, with an error in a change of 4.1% among films, against a bar of 3.5% and 19% for predicting no change", "least_change_taken_as_resolved": "7%"}, "dielectric constant κ": {"bar": "missed, with an error in a change of 37% (45% among films), against a bar of 15% and 90% for predicting no change", "least_change_taken_as_resolved": "57%"}, "mean bond length": {"bar": "missed, with an error in a change of 2.7% among films, against a bar of 2% and 22% for predicting no change", "least_change_taken_as_resolved": "4%"}, "mean coordination number": {"bar": "missed, with an error in a change of 13% (15% among films), against a bar of 10% and 69% for predicting no change", "least_change_taken_as_resolved": "17%"}}}, "density_g_per_cm3": {"mean": 6.072, "standard_error": 0.024, "cells": 6}, "youngs_modulus_gpa": {"mean": 123.75, "standard_error": 4.359, "cells": 6}, "refractive_index": {"mean": 2.06, "standard_error": 0.002, "cells": 4}, "static_dielectric_constant": {"mean": 14.266, "standard_error": 0.341, "cells": 4}, "tauc_gap_ev": {"mean": 2.444, "standard_error": 0.049, "cells": 4}, "mean_coordination": {"mean": 5.3, "standard_error": 0.03, "cells": 6}, "mean_bond_length_angstrom": {"mean": 1.993, "standard_error": 0.002, "cells": 6}, "formation_energy_ev_per_atom": {"mean": -1.848, "standard_error": 0.007, "cells": 6}, "reuss_lower_bound_on_youngs_modulus_gpa": 113.2, "neighbours": {"Ga": {"O": {"number": 4.731, "median_distance_angstrom": 1.901}}, "O": {"Ga": {"number": 1.324, "median_distance_angstrom": 1.901}, "Sn": {"number": 1.697, "median_distance_angstrom": 2.065}}, "Sn": {"O": {"number": 5.848, "median_distance_angstrom": 2.065}}}, "spectrum": {"note": "Near and below the gap it includes the defect states that so fast a quench leaves.", "photon_energy_ev": [1.4, 1.9, 2.4, 2.9, 3.4, 3.9, 4.4, 4.9, 5.4], "epsilon_2": [0.0, 0.0, 0.02, 0.081, 0.308, 0.653, 0.903, 1.083, 1.319]}, "notes_on_the_results": {"remarks": ["1 of the 6 melts showed Bragg peaks at first, and ended amorphous only when cooled again, faster.", "HSE06's highest filled and lowest empty levels at Γ, which may be a defect's, lie 2.25, 2.21, 2.60, 2.37 eV apart in the cells. It puts the six levels on each side of the gap 1.15 eV further apart, on average, than r²SCAN does.", "Tauc's line is fitted to the cells' mean r²SCAN spectrum of independent electrons, raised by that much, where α is 30,000 to 200,000 cm⁻¹. α first reaches 10,000 cm⁻¹ at 3.05 eV and 100,000 cm⁻¹ at 4.60 eV.", "The cells' own indices are 2.064, 2.057, 2.058, 2.060, and those cells' mean density is 6.052 g/cm³."]}, "run_times": ["r²SCAN response to a field in our DFT code, 4 runs (99 to 102 atoms): 26 to 34 s each on one H100."]}